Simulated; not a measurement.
{"material": "AlN with Zn on 6.25% of the cation sites and W on 2.08% of the cation sites, stress-free", "series": ["AlN with 3n Zn on cation sites and n W on cation sites, in a cell of 48 formula units, stress-free: the number n changes"], "method": "Plane-wave PAW DFT in our DFT code, with static nuclei, in a neutral periodic cell of 48 formula units, Al44Zn3WN48. Structures were searched with the learned potential PET-MAD, which also proposed the steps, and relaxed on r²SCAN+rVV10's forces at the k-point (¼, ¼, ¼). Values in r²SCAN, PBEsol and LDA are each relaxed again in that functional, on its own lattice, and HSE06's are single points on the r²SCAN+rVV10 structures. Energies, gaps and charges are taken on four k-points that include Γ, after a search for lower electronic states, which also tries spin in the main method, and in the others if the gap is narrow. A gap is between the last filled and the first empty level there, a defect's included. The smooth cutoff is centred at 570 eV, or 510 eV in HSE06. The cell's size and c/a are free, and it keeps its hexagonal or cubic shape. The cations are in one fixed quasi-random arrangement. Coordinations are Hoppe's effective ones, with their weighted bond lengths. The layered structure is the wurtzite's own cell, relaxed with each column's mean buckling held at zero, so it needn't be a minimum. Rock salt and zinc blende have a quasi-random arrangement of their own. Two cells' levels are lined up by the mean electrostatic potential at their N atoms. There is no vibrational, surface or interface energy.", "known_errors": ["The checks against measurements give mean differences, for r²SCAN+rVV10 unless another method is named. Our marks were set beforehand. A value's is in brackets, and changes between compositions or stresses have to be within 50% of their size, with 80% going the right way.", "The lattice constant a, against AlScN and GaScN films: 0.8% off on 13 values (mark 1%); the changes are 31% off; 9 of 9 go the right way. This met our marks.", "The ratio c/a, against AlScN, AlBN, GaScN and ZnMgO films: 0.9% off on 20 values (mark 1.5%); the changes are 33% off; 12 of 12 go the right way. This met our marks.", "The HSE06 gap, against AlScN, AlBN, AlYN and ZnMgO films: 12% off on 13 values (mark 10%); the changes are 39% off; 7 of 8 go the right way. This missed our marks.", "The dopant's share past which rock salt is lower than wurtzite, against where it first appears in films: 33% off on 4 values (mark 25%). This missed our marks. It's 49% against 35 to 40% in AlScN, 37% against 58% in ZnMgO, and 19% against 30% in AlCrN.", "Other dopants weren't checked, nor the effects of vacancies or strain.", "VASP's r²SCAN+rVV10 differs by 1% on 7 energies (of 339 meV per formula unit on average).", "In undoped crystals, on 33 energies (of 350 meV per formula unit on average), the differences from the RPA are 3% for r²SCAN+rVV10, 5% for r²SCAN, 9% for PBEsol, 6% for LDA and 4% for HSE06.", "A doped cell's stress-free phases are searched twice, the second time harder. So a lower form may remain.", "Another quasi-random arrangement of the dopants changed 36 energies between phases by 5% on average, and 27 meV per formula unit at most."], "energy_over_the_wurtzite_phase_meV_per_formula_unit": {"layered hexagonal (held flat)": {"r²SCAN+rVV10": 205.1, "r²SCAN": 215.4, "PBEsol": 173.3, "LDA": 170.5, "HSE06": 203.7, "methods_agree_on_the_sign": "yes"}, "rock salt": {"r²SCAN+rVV10": 308.9, "r²SCAN": 351.8, "PBEsol": 221.9, "LDA": 208.6, "HSE06": 303.7, "methods_agree_on_the_sign": "yes"}, "zinc blende": {"r²SCAN+rVV10": 28.8, "r²SCAN": 29.2, "PBEsol": 25.9, "LDA": 26.2, "HSE06": 33.7, "methods_agree_on_the_sign": "yes"}}, "lowest_of_these": {"r²SCAN+rVV10": "wurtzite", "r²SCAN": "wurtzite", "PBEsol": "wurtzite", "LDA": "wurtzite", "HSE06": "wurtzite"}, "changes": {"from": "AlN, stress-free", "the layered hexagonal (held flat) phase's energy over the wurtzite phase's, in meV per formula unit": {"r²SCAN+rVV10": -12.3, "r²SCAN": -12.0, "PBEsol": -11.4, "LDA": -10.7, "HSE06": -12.2, "methods_agree_on_the_sign": "yes"}, "the rock salt phase's energy over the wurtzite phase's, in meV per formula unit": {"r²SCAN+rVV10": 8.0, "r²SCAN": 9.6, "PBEsol": 13.2, "LDA": 14.6, "HSE06": 13.3, "methods_agree_on_the_sign": "yes"}, "the zinc blende phase's energy over the wurtzite phase's, in meV per formula unit": {"r²SCAN+rVV10": -19.1, "r²SCAN": -19.1, "PBEsol": -18.6, "LDA": -18.9, "HSE06": -18.6, "methods_agree_on_the_sign": "yes"}, "the wurtzite phase's gap, in eV": {"r²SCAN+rVV10": -3.03, "r²SCAN": -3.02, "PBEsol": -2.49, "LDA": -2.84, "HSE06": -2.86, "methods_agree_on_the_sign": "yes"}, "the wurtzite phase's last filled and first empty levels, in eV": {"HSE06": [0.6, -2.26]}}, "phases": {"wurtzite": {"search": "PET-MAD relaxed 51 starts, of which 51 kept this phase, and r²SCAN+rVV10 refined 2.", "r²SCAN+rVV10": {"a_A": 3.122, "c_A": 4.993, "c_over_a": 1.599, "mean_u": 0.3825, "least_and_most_buckling_of_a_column_A": [0.46, 0.62], "volume_per_cation_site_A3": 21.08, "by_element": {"Al": {"coordination": 4.0, "bond_A": 1.889, "bader_charge_e": 2.5}, "Zn": {"coordination": 3.9, "bond_A": 2.013, "bader_charge_e": 1.1}, "W": {"coordination": 4.0, "bond_A": 1.871, "bader_charge_e": 2.52}, "N": {"coordination": 3.9, "bond_A": 1.894, "bader_charge_e": -2.41}}}, "r²SCAN": {"a_A": 3.126, "c_A": 5.0}, "PBEsol": {"a_A": 3.131, "c_A": 5.001}, "LDA": {"a_A": 3.106, "c_A": 4.96}, "gap_eV": {"r²SCAN+rVV10": 1.86, "r²SCAN": 1.88, "PBEsol": 1.62, "LDA": 1.58, "HSE06": 2.77}}, "layered hexagonal (held flat)": {"r²SCAN+rVV10": {"a_A": 3.3, "c_A": 4.187, "c_over_a": 1.269, "mean_u": 0.5, "least_and_most_buckling_of_a_column_A": [0.0, 0.0], "volume_per_cation_site_A3": 19.75, "by_element": {"Al": {"coordination": 4.6, "bond_A": 1.944, "bader_charge_e": 2.53}, "Zn": {"coordination": 4.6, "bond_A": 2.054, "bader_charge_e": 1.16}, "W": {"coordination": 4.6, "bond_A": 1.931, "bader_charge_e": 2.57}, "N": {"coordination": 4.6, "bond_A": 1.949, "bader_charge_e": -2.44}}}, "r²SCAN": {"a_A": 3.303, "c_A": 4.195}, "PBEsol": {"a_A": 3.31, "c_A": 4.195}, "LDA": {"a_A": 3.285, "c_A": 4.155}, "gap_eV": {"r²SCAN+rVV10": 1.31, "r²SCAN": 1.33, "PBEsol": 1.08, "LDA": 1.06, "HSE06": 2.08}, "last_filled_and_first_empty_levels'_shifts_from_the_wurtzite_phase_eV": {"HSE06": [0.75, 0.07]}}, "rock salt": {"search": "PET-MAD relaxed 51 starts, of which 51 kept this phase, and r²SCAN+rVV10 refined 2.", "r²SCAN+rVV10": {"a_A": 4.063, "volume_per_cation_site_A3": 16.77, "by_element": {"Al": {"coordination": 5.9, "bond_A": 2.023, "bader_charge_e": 2.54}, "Zn": {"coordination": 5.9, "bond_A": 2.117, "bader_charge_e": 1.22}, "W": {"coordination": 5.8, "bond_A": 2.009, "bader_charge_e": 2.68}, "N": {"coordination": 5.9, "bond_A": 2.028, "bader_charge_e": -2.46}}}, "r²SCAN": {"a_A": 4.068}, "PBEsol": {"a_A": 4.073}, "LDA": {"a_A": 4.038}, "gap_eV": {"r²SCAN+rVV10": 1.52, "r²SCAN": 1.55, "PBEsol": 1.26, "LDA": 1.22, "HSE06": 2.3}, "last_filled_and_first_empty_levels'_shifts_from_the_wurtzite_phase_eV": {"HSE06": [0.46, 0.0]}}, "zinc blende": {"search": "PET-MAD relaxed 51 starts, of which 51 kept this phase, and r²SCAN+rVV10 refined 2.", "r²SCAN+rVV10": {"a_A": 4.387, "volume_per_cation_site_A3": 21.11, "by_element": {"Al": {"coordination": 4.0, "bond_A": 1.89, "bader_charge_e": 2.49}, "Zn": {"coordination": 3.8, "bond_A": 2.012, "bader_charge_e": 1.07}, "W": {"coordination": 4.0, "bond_A": 1.865, "bader_charge_e": 2.49}, "N": {"coordination": 3.9, "bond_A": 1.895, "bader_charge_e": -2.4}}}, "r²SCAN": {"a_A": 4.393}, "PBEsol": {"a_A": 4.397}, "LDA": {"a_A": 4.362}, "gap_eV": {"r²SCAN+rVV10": 2.15, "r²SCAN": 2.17, "PBEsol": 1.89, "LDA": 1.85, "HSE06": 3.05}, "last_filled_and_first_empty_levels'_shifts_from_the_wurtzite_phase_eV": {"HSE06": [0.01, 0.29]}}}, "r²SCAN+rVV10_structure_of_the_wurtzite_phase": {"cell_A": [[9.367, 0.0, 0.0], [0.0, 10.816, 0.0], [0.0, 0.0, 9.986]], "fractional_positions": {"Al": "0.9996 0.9998 0.0013; 0.1654 0.2495 0.0022; 0.0008 0.1655 0.2513; 0.1645 0.4157 0.2516; 0.0001 0.9988 0.4987; 0.1659 0.2500 0.4981; 0.0001 0.1650 0.7496; 0.1591 0.4138 0.7524; 0.9999 0.5016 0.0018; 0.1651 0.7506 0.0022; 0.9996 0.6678 0.2506; 0.1658 0.9158 0.2507; 0.9995 0.5007 0.4981; 0.1660 0.7516 0.4975; 0.0006 0.6680 0.7504; 0.1658 0.9168 0.7507; 0.3329 0.9981 0.0003; 0.5002 0.2420 0.0052; 0.3307 0.1654 0.2512; 0.5011 0.4155 0.2518; 0.4999 0.2468 0.4881; 0.3246 0.1608 0.7532; 0.3263 0.5043 0.0043; 0.5002 0.7512 0.0021; 0.3341 0.6700 0.2511; 0.4996 0.9160 0.2509; 0.5007 0.7520 0.4990; 0.3320 0.6764 0.7522; 0.4992 0.9184 0.7513; 0.6675 0.9980 0.0016; 0.8345 0.2493 0.0024; 0.6681 0.1649 0.2502; 0.8338 0.4154 0.2500; 0.6672 0.9975 0.4983; 0.8340 0.2492 0.4981; 0.6737 0.1610 0.7519; 0.8409 0.4137 0.7521; 0.6751 0.5044 0.0051; 0.8351 0.7516 0.0018; 0.8346 0.9164 0.2505; 0.6699 0.5014 0.4889; 0.8343 0.7508 0.4994; 0.6680 0.6762 0.7496; 0.8349 0.9173 0.7499", "Zn": "0.3328 0.9977 0.4996; 0.3303 0.5020 0.4849; 0.6662 0.6693 0.2527", "W": "0.4997 0.4160 0.7452", "N": "0.0001 0.0017 0.1899; 0.1655 0.2501 0.1900; 0.9991 0.1657 0.4420; 0.1551 0.4122 0.4388; 0.0000 0.0006 0.6909; 0.1662 0.2507 0.6916; 0.9997 0.1671 0.9398; 0.1661 0.4166 0.9413; 0.9991 0.4999 0.1903; 0.1662 0.7485 0.1899; 0.9992 0.6654 0.4416; 0.1554 0.9125 0.4369; 0.9997 0.5007 0.6908; 0.1657 0.7500 0.6905; 0.0003 0.6659 0.9397; 0.1650 0.9160 0.9418; 0.3322 0.0009 0.1900; 0.4997 0.2486 0.1914; 0.3320 0.1764 0.4379; 0.5109 0.4119 0.4429; 0.3325 0.9992 0.7042; 0.4987 0.2488 0.6923; 0.3330 0.1683 0.9419; 0.5006 0.4154 0.9344; 0.3339 0.4989 0.1918; 0.4908 0.7547 0.1859; 0.3337 0.6771 0.4391; 0.5107 0.9130 0.4374; 0.3343 0.4999 0.7055; 0.4991 0.7514 0.6930; 0.3327 0.6666 0.9401; 0.5016 0.9172 0.9412; 0.6677 0.0006 0.1901; 0.8345 0.2486 0.1917; 0.6681 0.1652 0.4417; 0.8339 0.4157 0.4419; 0.6670 0.9997 0.6907; 0.8327 0.2503 0.6907; 0.6670 0.1670 0.9404; 0.8342 0.4161 0.9397; 0.6664 0.4888 0.1876; 0.8433 0.7552 0.1874; 0.6680 0.6662 0.4575; 0.8338 0.9168 0.4415; 0.6668 0.4998 0.6943; 0.8358 0.7514 0.6920; 0.6673 0.6665 0.9389; 0.8335 0.9176 0.9393"}}, "run_times": ["one phase's search with PET-MAD, and its r²SCAN+rVV10 relaxations in our DFT code, 6 runs (96 atoms): 101 to 323 s each on 8 vCPUs (AMD EPYC, Intel Xeon).", "one route's r²SCAN+rVV10 relaxations and elastic bands in our DFT code, with starts and steps from PET-MAD (96 atoms): 554 s on 8 vCPUs (AMD EPYC).", "r²SCAN+rVV10 single points in our DFT code, with a search for lower electronic states and Bader charges (96 atoms): 459 s on 8 vCPUs (AMD EPYC).", "the phases, bands and saddle relaxed again in r²SCAN, in our DFT code, with steps from PET-MAD (96 atoms): 296 s on 8 vCPUs (AMD EPYC).", "r²SCAN single points in our DFT code, with a search for lower electronic states (96 atoms): 269 s on 8 vCPUs (Intel Xeon).", "the phases, bands and saddle relaxed again in PBEsol, in our DFT code, with steps from PET-MAD (96 atoms): 428 s on 8 vCPUs (AMD EPYC).", "PBEsol single points in our DFT code, with a search for lower electronic states (96 atoms): 134 s on 8 vCPUs (Intel Xeon).", "the phases, bands and saddle relaxed again in LDA, in our DFT code, with steps from PET-MAD (96 atoms): 270 s on 8 vCPUs (AMD EPYC).", "LDA single points in our DFT code, with a search for lower electronic states (96 atoms): 83 s on 8 vCPUs (Intel Xeon).", "HSE06 single points in our DFT code, with a search for lower electronic states (96 atoms): 59 s on one H100."]}